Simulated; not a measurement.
{"formula": "Sr6TiO8", "space_group": "Fm-3m", "property": "band gap's change with temperature", "method": {"name": "the non-adiabatic theory of Allen, Heine and Cardona, with r²SCAN's electrons and harmonic phonons from displaced atoms in a supercell, and a learned potential's thermal expansion", "program": "VASP 6.6.1, with our DFT code for the Born charges, the electronic permittivity and the expansion's effect on the gap; UPET 0.3.1 for the learned potentials; phonopy 4.13.0 to test the phonons; and our own scripts for the force constants, the longest polar waves, Fröhlich's estimate and the expansion", "known_error": "In our tests on tetrahedral group IV, III–V and II–VI semiconductors, 12 slopes near 300 K were typically 12% off measurement, mostly too gentle, and 15 zero-point shifts 40% off (most against the values in Miglio et al., arXiv:2011.12765), mostly too large in size, but other crystals may err far more: in LiH the method missed nearly all of the gap's measured fall from 0 to 300 K."}, "notes": ["Each shift, and each change of the cell, is from the static crystal, whose atoms are at rest. A band edge's shift is positive upward in energy. The edges' wave vectors are the ground state's, and a real or warm crystal may order its valleys otherwise. Excitons, spin–orbit coupling and the phonons' anharmonicity are left out.", "The thermal expansion is by the quasi-harmonic approximation to first order, in the learned potential PET-OMAD, on a structure that the potential relaxed and DFT didn't. Its strains are put on the cell that is given, and DFT gives their effect on the gap.", "Such potentials' expansions are typically 10 to 20% off measurement, and sometimes far more.", "The phonons were calculated in one supercell, of 60 atoms and with one wave vector for its electrons, and interpolated to a mesh of 12×12×12, with a correction for longer polar waves.", "A broadening of the levels by 20 meV leaves the polar phonons' part of the slope unsure by about 20%, and usually too steep.", "Fröhlich's binding, αħω, is what the field of the polar phonons alone would give a carrier at its band edge, and is only for comparison. Its mass is the square of the mean of √m over directions and over the edge's bands, a polar phonon's energy from the edge.", "The gap at 300 K is the ground state's gap plus the shift, so it has that gap's error.", "The remaining notes are on the crystal's structure and ground state.", "In a wide-gap oxide of Ti, V, Nb, Ta, Mo or W, the gap in r²SCAN is typically 0 to 15% below the measured edge of absorption, by our tests."], "caution": "Some of these results are doubtful; see the notes after them.", "structure": {"cell": {"a": 10.024}, "sites": [["Sr", "24d", 0, 0.25, 0.25], ["Ti", "4a", 0, 0, 0], ["O", "8c", 0.25, 0.25, 0.25], ["O", "24e", 0.203, 0, 0]], "relaxed_in": "r²SCAN", "starting_structure": "a guess, made by putting other elements into a structure that a learned potential had relaxed, and scaling its cell"}, "values": {"slope_at_300_K_meV_per_K": -1.1, "zero_point_shift_meV": -619, "shift_at_300_K_meV": -780, "change_from_0_to_300_K_meV": -161, "band_gap_at_300_K_in_r²SCAN_eV": 2.95, "by_vibrations_at_a_fixed_lattice": {"slope_at_300_K_meV_per_K": -0.88, "zero_point_shift_meV": -578, "shift_at_300_K_meV": -697}, "by_thermal_expansion": {"slope_at_300_K_meV_per_K": -0.22, "zero_point_shift_meV": -41, "shift_at_300_K_meV": -83}, "valence_edge_at_a_fixed_lattice": {"at": "X", "slope_at_300_K_meV_per_K": 0.53, "zero_point_shift_meV": 312, "shift_at_300_K_meV": 390}, "conduction_edge_at_a_fixed_lattice": {"at": "Γ", "slope_at_300_K_meV_per_K": -0.36, "zero_point_shift_meV": -267, "shift_at_300_K_meV": -307}, "frohlich_coupling": {"hole": 4.7, "electron": 3.9}, "frohlich_binding_meV": {"hole": 282, "electron": 233}, "frohlich_mass_m_e": {"hole": 1.8, "electron": 1.2}, "mean_electronic_permittivity": 3.6, "mean_static_permittivity": 20.6, "mean_polar_phonon_meV": 60, "mean_phonon_meV": 32, "rms_displacement_along_one_axis_pm": {"O": {"0 K": 5.8, "300 K": 8.2}, "Ti": {"0 K": 4.0, "300 K": 6.8}, "Sr": {"0 K": 4.0, "300 K": 8.2}}, "volume_change_in_a_learned_potential_percent": {"0 K": 0.81, "300 K": 1.63}}, "ground_state": {"method": "r²SCAN", "program": "our DFT code", "energy_above_hull_meV_per_atom": 74, "band_gap_eV": 3.73, "magnetic_order": "none"}, "notes_on_the_results": {"notes": ["A second learned potential, PET-MAD, gives its own expansion, likewise of a structure that it relaxed, which moves the gap by −41 meV at 0 K and −86 meV at 300 K, with a slope of −0.230 meV/K.", "Halving that mesh moves the shifts at 0 and 300 K by 15 and 28 meV, and the slope by 0.15 meV/K, so they are rough.", "In VASP's runs for the vibrations, the gap between the wave vectors of the ground state's edges is 3.76 eV before any shift."]}, "run_times": {"this_property": ["Our DFT code, r²SCAN single point, 8 runs (15 atoms): from 6 s (4×4×4 k-mesh) to 9 s (6×6×6 k-mesh) on 4 vCPUs (AMD EPYC), summing to 65 s.", "Our DFT code, r²SCAN DFPT permittivity and Born charges with their ground state (15 atoms, 4×4×4 k-mesh, further k-points of its own for the field's response): 9 s on 16 vCPUs (AMD EPYC).", "The learned potential PET-OMAD, relaxation, and quasi-harmonic phonons in supercells (15-atom unit cell): 58 s on 4 vCPUs (AMD EPYC).", "Our DFT code, r²SCAN single point with band energies, 7 runs (15 atoms, 4×4×4 k-mesh, bands at 8 k-points): 6 to 7 s each on 4 vCPUs (AMD EPYC), summing to 45 s.", "The learned potential PET-MAD, relaxation, and quasi-harmonic phonons in supercells (15-atom unit cell): 74 s on 4 vCPUs (AMD EPYC).", "Our DFT code, r²SCAN single point with band energies, 2 runs (15 atoms, 4×4×4 k-mesh, bands at 2 k-points): 8 s each on 4 vCPUs (AMD EPYC)."]}}